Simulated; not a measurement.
{"formula": "AgGaS2", "space_group": "I-42d", "property": "pair of antisites", "of": {"defect": "Ag and Ga on each other's sites", "charge": 0}, "method": {"name": "r²SCAN supercell, relaxed in a fixed cell", "program": "dft", "known_error": "It wasn't checked against measurement; in seven tests a larger cell changed it by up to 0.34 eV, and may change it by more where the two atoms aren't neighbours or leave their sites."}, "notes": ["Two nearby atoms of unlike elements, from among Ag and Ga, were exchanged in a supercell of 64 atoms that repeats every 11.5 Å, and all atoms were relaxed in the fixed cell.", "Only the neutral defect was calculated, though in a crystal with a gap a charged one may cost less.", "The remaining notes are on the crystal's structure and ground state.", "r²SCAN puts Cu's and Ag's filled d levels too high, so such a compound's gap is typically 0.6 to 1.1 eV too narrow, and can close."], "structure": {"cell": {"a": 5.756, "c": 10.391}, "sites": [["Ag", "4a", 0, 0, 0], ["Ga", "4b", 0, 0, 0.5], ["S", "8d", 0.2893, 0.25, 0.125]], "relaxed_in": "r²SCAN", "starting_structure": "a measured one from the Crystallography Open Database"}, "values": {"energy_to_exchange_two_nearby_atoms_eV": 1.85}, "ground_state": {"method": "r²SCAN", "program": "dft", "energy_above_hull_meV_per_atom": 0, "magnetic_order": "none"}, "notes_on_the_results": {"notes": ["The cheapest pair is Ag–Ga (4.07 Å), whose exchange takes 1.85 eV.", "The mean distance to the atoms that were nearest to each site goes from 2.56 to 2.34 Å with Ga on Ag's site (4 S) and from 2.29 to 2.49 Å with Ag on Ga's site (4 S).", "The crystal's gap in r²SCAN is 1.57 eV, and the swap leaves 4.0 electrons in it, about 0.4 eV above the valence band.", "A learned potential (PET-OMat) gave DFT its first guesses, and found no other low minimum by pushing the atoms around this pair, leaving aside any in which it goes back. Also relaxed: Ag–Ga (3.88 Å), 0.09 eV higher."]}, "run_times": {"this_property": ["The learned potential PET-OMat, relaxations of a supercell with an antisite pair (64 atoms, 2 defect positions): 36 s on 16 vCPUs (AMD EPYC).", "r²SCAN relaxation in a fixed cell, 3 runs (64 atoms, 9 k-points): from 47 s (5 steps) to 67 s (7 steps) on 16 vCPUs (AMD EPYC), summing to 2.7 min.", "r²SCAN single point, 6 runs (64 atoms): from 49 s (16 k-points) to 70 s (9 k-points, spin-polarised) on 16 vCPUs (AMD EPYC), summing to 5.7 min.", "r²SCAN single point, 2 runs (8 atoms): 8 s (72 k-points) and 10 s (128 k-points) on 4 vCPUs (AMD EPYC).", "Together these used 2.4 vCPU-hours.", "Its runs, timed or not, include those on the perfect crystal."]}}